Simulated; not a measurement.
{"formula": "Mn3Si", "space_group": "Fm-3m", "property": "relaxed structure and ground state", "method": {"name": "r²SCAN", "program": "ABINIT 10.8.3", "in_general": "The crystal is relaxed with density functional theory in ABINIT, a plane-wave PAW code, using r²SCAN, a meta-GGA functional, with spin. DFT starts from a learned potential's guess (PET-MAD or PET-OMat) where that lies near the starting structure, and from the starting structure too where the guess goes far. A few collinear magnetic orders are tried wherever a moment survives, and the relaxation keeps the starting symmetry unless such an order lowers it. All this is at 0 K, for perfectly ordered crystals, without zero-point energy, spin–orbit coupling, a Hubbard U or long-range dispersion forces. ABINIT's PAW files are the JTH set, which was made with PBE."}, "caution": "Some of these results are doubtful; see the notes after them.", "structure": {"cell": {"a": 5.652}, "sites": [["Mn", "4a", 0, 0, 0], ["Mn", "8c", 0.25, 0.25, 0.25], ["Si", "4b", 0.5, 0.5, 0.5]], "relaxed_in": "r²SCAN", "starting_structure": "a measured one from the Crystallography Open Database", "before_relaxation": {"space_group": "Fm-3m", "cell": {"a": 5.722}, "sites": [["Mn", "4a", 0, 0, 0], ["Mn", "8c", 0.25, 0.25, 0.25], ["Si", "4b", 0.5, 0.5, 0.5]]}}, "values": {"volume_Å3_per_atom": 11.28, "density_g_per_cm3": 7.1, "formation_energy_eV_per_atom": -0.191, "band_gap_eV": 0.0, "magnetic_order": "ferrimagnetic", "net_spin_moment_μB_per_formula_unit": 1.0, "largest_atomic_spin_moment_μB": 3.1}, "measured": ["Measured at an unlisted temperature: a = 5.722 Å (Acta Chemica Scandinavica, 1960; COD 9015794). The relaxed volume is 3.6% smaller."], "notes_on_the_results": {"notes": ["Relaxed Mn₃Si: space group Fm-3m, 4 atoms in the primitive cell, 11.28 Å³ per atom, 7.10 g/cm³", "Neighbours: Mn1 has 8 Mn at 2.45 Å and 6 Si at 2.83 Å. Mn2 has 4 Si at 2.45 Å and 10 Mn (4 at 2.45 and 6 at 2.83 Å). Si has 14 Mn (8 at 2.45 and 6 at 2.83 Å). The shortest Si–Si distance is 4.00 Å.", "Formation energy: −0.191 eV per atom, from antiferromagnetic δ-Mn (space group Im-3m, lower in r²SCAN than its usual form) and Si (space group Fd-3m).", "Magnetism: ferrimagnetic, with a net moment of 1.00 μB per formula unit (μ₀M = 0.258 T). Spins are opposed in all of the Mn1–Mn2 pairs at 2.45 Å and in none of the Mn2–Mn2 pairs at 2.83 Å. The moments within atomic spheres, whose radii are about 0.4 of each atom's shortest bond and so grow with it, are Mn1 3.10, Mn2 −1.10, Si 0.07 μB.", "This is the lowest state found from 19 collinear starts (one more did not converge). On one structure close to the final one, rougher runs with fewer k-points give the states these energies in meV per Mn, by the share of Mn1–Mn2 pairs that are opposed: this order (all at 2.45 Å), −149; 3/4 at 2.45 Å, −89; half at 2.45 Å, −73; 1/4 at 2.45 Å, −17.5; parallel (0.7 to 1.7 μB on Mn), 0. With each relaxed and with the full k-points, this state lies 386 meV per Mn below the state without moments.", "Parallel spins lie much closer to this order in the list than the final runs imply. So the final difference may be too large for a coupling of the spins, and isn't counted as one.", "Band gap (r²SCAN): none, so it is a metal. The density of states at the Fermi level, averaged over about 0.1 eV, is 0.53 per eV per atom. Its spin polarisation is 100%, in favour of the majority spin. It is a half-metal: the minority spin has a gap of 1.10 eV, with the Fermi level 0.42 eV above the gap's lower edge."], "on_the_method": {"caveats": ["Parallel spins lie much closer to this order in the list than the final runs imply. So the final difference may be too large for a coupling of the spins, and isn't counted as one."]}}, "run_times": {"this_calculation": ["ABINIT, r²SCAN single point, 24 runs: from 43 s (4 atoms, 8×8×8 k-mesh, light settings) to 2.4 h (8 atoms, 500 k-points, spin-polarised) on 16 vCPUs, summing to 10 h.", "The learned potential PET-OMat, finite-difference Hessian to precondition DFT's relaxation, 9 runs: from 6 s (4 atoms) to 11 s (8 atoms) on 4 vCPUs, summing to 82 s.", "ABINIT, r²SCAN relaxation, 10 runs: from 2.0 min (4 atoms, 432 k-points, 3 steps) to 7.8 h (8 atoms, 500 k-points, spin-polarised, 4 steps) on 16 vCPUs, summing to 16 h.", "ABINIT, r²SCAN single point, with its SCF unconverged, 2 runs (8 atoms, 256 k-points, spin-polarised, light settings): 2.3 to 2.7 h each on 16 vCPUs (AMD EPYC).", "ABINIT, check of an input that wasn't run, unfinished, 2 runs: 2 s each on 16 vCPUs (AMD EPYC).", "ABINIT, r²SCAN relaxation, with its SCF unconverged, 2 runs (8 atoms, 242 k-points, spin-polarised): 2.6 to 3.1 h each on 16 vCPUs (AMD EPYC).", "ABINIT, r²SCAN single point with band energies (4 atoms, 13×13×13 k-mesh, bands at 107 k-points, spin-polarised): 19 min on 16 vCPUs (AMD EPYC).", "Together these used 590 vCPU-hours."]}}